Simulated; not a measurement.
{"formula": "LiNb8O14", "space_group": "Pbam", "property": "electric field gradients and quadrupole couplings", "method": {"name": "r²SCAN", "program": "dft", "known_error": "In our tests on 74 crystals, none a known magnet or with a U, 83 quadrupole couplings lay typically 10% from the measured ones, but small ones can be far off, and in four salts with nearly degenerate d orbitals Fe's Mössbauer splittings were mostly 1.6 to 3 times too large."}, "notes": ["The gradients are for atoms at rest. Vzz is the tensor's principal value of largest size. A coupling is the size of eQVzz/h, for the isotope's tabulated quadrupole moment Q (Stone, IAEA, INDC(NDS)-0833, 2021). A site's number counts its element's sites in the structure's order.", "The gradients are those of the magnetic state, whose order, uneven filling of the orbitals or slight distortion can give a site a gradient or an asymmetry that the structure's symmetry forbids. Where it makes a site's atoms differ, the largest is given. An NQR line leaves out the hyperfine field of that order, which would split it.", "The remaining notes are on the crystal's structure and ground state.", "Without a U, r²SCAN can turn an insulating oxide or halide with moments into a metal.", "r²SCAN can give a metal moments that are too large, or that the real one lacks, and can choose the wrong order."], "caution": "Some of these results are doubtful; see the notes after them.", "structure": {"cell": {"a": 9.162, "b": 10.303, "c": 5.932}, "sites": [["Li", "2a", 0, 0, 0], ["Nb", "4g", 0.1201, 0.3332, 0], ["Nb", "4h", 0.1118, 0.8385, 0.5], ["Nb", "8i", 0.1291, 0.5763, 0.2344], ["O", "2b", 0, 0, 0.5], ["O", "2d", 0, 0.5, 0.5], ["O", "4g", 0.236, 0.151, 0], ["O", "4h", 0.2344, 0.6785, 0.5], ["O", "8i", 0.0052, 0.7508, 0.2503], ["O", "8i", 0.2426, 0.9106, 0.251]], "relaxed_in": "r²SCAN", "starting_structure": "a calculated one from the Materials Project"}, "values": {"sites": {"Li": {"Vzz_1e21_V_per_m2": -0.06, "asymmetry": 0.2, "isotope": "7Li", "quadrupole_coupling_size_MHz": 0.061, "highest_NQR_line_MHz": 0.031}, "Nb1": {"Vzz_1e21_V_per_m2": -9.35, "asymmetry": 0.36, "Vzz_axis": "towards a neighbouring O", "isotope": "93Nb", "quadrupole_coupling_size_MHz": 72.3, "highest_NQR_line_MHz": 11.9}, "Nb2": {"Vzz_1e21_V_per_m2": -7.65, "asymmetry": 0.98, "isotope": "93Nb", "quadrupole_coupling_size_MHz": 59.2, "highest_NQR_line_MHz": 9.05}, "Nb3": {"Vzz_1e21_V_per_m2": -7.73, "asymmetry": 0.18, "Vzz_axis": "towards a neighbouring O", "isotope": "93Nb", "quadrupole_coupling_size_MHz": 59.8, "highest_NQR_line_MHz": 9.94}, "O1": {"Vzz_1e21_V_per_m2": 1.18, "asymmetry": 0.96, "isotope": "17O", "quadrupole_coupling_size_MHz": 0.734, "highest_NQR_line_MHz": 0.195}, "O2": {"Vzz_1e21_V_per_m2": -2.82, "asymmetry": 0.2, "isotope": "17O", "quadrupole_coupling_size_MHz": 1.75, "highest_NQR_line_MHz": 0.52}, "O3": {"Vzz_1e21_V_per_m2": 1.73, "asymmetry": 0.68, "isotope": "17O", "quadrupole_coupling_size_MHz": 1.07, "highest_NQR_line_MHz": 0.298}, "O4": {"Vzz_1e21_V_per_m2": -3.26, "asymmetry": 0.01, "isotope": "17O", "quadrupole_coupling_size_MHz": 2.02, "highest_NQR_line_MHz": 0.605}, "O5": {"Vzz_1e21_V_per_m2": -1.55, "asymmetry": 0.4, "isotope": "17O", "quadrupole_coupling_size_MHz": 0.959, "highest_NQR_line_MHz": 0.279}, "O6": {"Vzz_1e21_V_per_m2": 1.57, "asymmetry": 0.75, "isotope": "17O", "quadrupole_coupling_size_MHz": 0.974, "highest_NQR_line_MHz": 0.268}}}, "ground_state": {"method": "r²SCAN", "program": "dft", "energy_above_hull_meV_per_atom": 55, "magnetic_order": "ferromagnetic", "kind_of_order_is_decided_in_this_method": false}, "notes_on_the_results": {"notes": ["By Löwdin's projections, Nb1's d orbitals hold 3.56 electrons, and dxy + dx²−y² − (dxz + dyz)/2 − dz² is −0.62, with z along the axis of Vzz; Nb2's d orbitals hold 3.03 electrons, and dxy + dx²−y² − (dxz + dyz)/2 − dz² is −0.09, with z along the axis of Vzz; Nb3's d orbitals hold 3.60 electrons, and dxy + dx²−y² − (dxz + dyz)/2 − dz² is −0.57, with z along the axis of Vzz. These counts move charge from anions to cations, so they compare only between sites with like neighbours, and to about 0.03 electron. A positive imbalance makes Vzz more positive, but uneven p orbitals, which aren't counted, often outweigh it.", "At Li, O1, O2, O3, O4, O5 and O6, a coarser mesh of k-points may change the gradient by up to a quarter, or by 0.04 × 10²¹ V/m² where it is small.", "Where the asymmetry is near 1, Vzz's sign and axis say little.", "The remaining notes are on the crystal's structure and ground state.", "The magnetic order is undecided, since the lowest states are too close to rank with confidence."]}, "run_times": {"this_property": ["r²SCAN single point with electric field gradients, 2 runs (46 atoms, spin-polarised): 85 s (90 k-points) and 2.9 min (200 k-points) on 16 vCPUs (AMD EPYC).", "r²SCAN single point (46 atoms, 168 k-points, spin-polarised): 2.5 min on 16 vCPUs (AMD EPYC).", "Together these used 1.8 vCPU-hours."]}}